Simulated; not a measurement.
{"formula": "FeRh2O6", "space_group": "P-31m", "property": "Bader charges", "method": {"name": "r²SCAN+U (U = 2.5 eV on Fe), with Bader's analysis of the density", "program": "our DFT code", "known_error": "In our tests on over 100 crystals, our DFT code's and VASP's mean charges of an element differed by 0.01 e in the median, and by about 0.3 e at most, in perchlorates, where our DFT code's match a calculation with all the electrons."}, "notes": ["A Bader charge is not an oxidation state: in a salt it's usually smaller, and in an alloy it also counts how the atoms share the space.", "Our own script averages the atoms' charges, and gives any maximum of the density on a bond between two like atoms of a non-metal or metalloid to those atoms.", "Electrons between the atoms, as in an electride, count as an atom's unless the density has a maximum there.", "The remaining notes are on the crystal's structure and ground state.", "r²SCAN+U can choose the wrong magnetic order, or give one to a crystal that really has none."], "caution": "The crystal's structure or ground state is in some doubt; see the notes after the results.", "values": {"mean_charges_e": {"Fe": 1.98, "Rh": 1.73, "O": -0.91}, "mean_basin_volumes_Å3": {"Fe": 7.8, "Rh": 10.2, "O": 10.8}}, "structure": {"cell": {"a": 4.991, "c": 4.325}, "sites": [["Fe", "1a", 0, 0, 0], ["Rh", "2d", "1/3", "2/3", 0.5], ["O", "6k", 0.3435, 0, 0.2512]], "relaxed_in": "r²SCAN+U (U = 2.5 eV on Fe)", "starting_structure": "a calculated one from the Alexandria database"}, "ground_state": {"method": "r²SCAN+U", "program": "our DFT code", "energy_above_hull_meV_per_atom": 137, "magnetic_order": "ferrimagnetic", "kind_of_order_is_decided_in_this_method": false}, "notes_on_the_results": {"notes": ["The remaining notes are on the crystal's structure and ground state.", "The magnetic order is undecided, since the lowest states are too close to rank with confidence.", "The Rh ions lie on a symmetry axis and, by a rough count from the net moment, may have their d level partly filled. Uniform strains that split it led to no clearly lower state, but no run started from a Jahn–Teller distortion that alternates from ion to ion. So r²SCAN+U could have missed a gap that needs such a distortion, or an order of the orbitals or charges.", "The crystal comes out as a metal with its U, which suits insulators: a U favours moments, and an order of charges or orbitals that would open a gap can be missed.", "The ground state leaves out spin–orbit coupling, which is strong on Rh, and can change or remove the moments, and with them the order and any gap."]}, "run_times": {"this_property": ["Our DFT code, r²SCAN+U single point with Bader charges (9 atoms, 1,200 k-points, spin-polarised): 31 s on 16 vCPUs (AMD EPYC)."]}}